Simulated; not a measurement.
{"formula": "C4H4ClN3", "space_group": "P2_1/c", "property": "relaxed structure and formation energy", "method": {"name": "r²SCAN+rVV10", "program": "dft", "known_error": "On molecular and organic crystals with hydrogen in our tests, none with a Hubbard U, it put 14 formation energies 0.1 eV per atom below their measured enthalpies, and made volumes 5% too small, on average. Its competing phases and elements may have used any of our builds. Put on one zero, their energies agreed within 0.13 meV per atom in nine of ten, but about one magnetic run in fifty ended in another state."}, "notes": ["The hull is built from a list of measured and predicted phases of these elements, in the same method. Most of those were relaxed by a learned potential and then loosely by DFT, which in a few left the potential's cell as it was.", "The formation energy leaves out zero-point energy, which matters with so much hydrogen, and in our tests those of compounds rich in N–H bonds lay 0.06 to 0.19 eV per atom below their measured enthalpies.", "The cohesive energy is relative to free atoms, and not to free molecules.", "An organic compound can lie far above the hull and still keep, since its bonds change only over high barriers.", "The groups are judged by their atoms' distances, and leave out bonds to metals.", "A label such as C1 counts that element's sites, in the structure's order.", "The formation energy is relative to graphite, H₂ molecules, N₂ molecules and Cl₂ molecules.", "In a crystal of molecules, the gap in r²SCAN+rVV10 was typically 35 to 45% narrower than by G₀W₀ in our tests."], "structure": {"cell": {"a": 3.675, "b": 11.541, "c": 12.757, "beta": 99.75}, "sites": [["C", "4e", 0.0359, 0.1848, 0.1081], ["C", "4e", 0.0694, 0.2202, 0.008], ["C", "4e", 0.2332, 0.1702, 0.4975], ["C", "4e", 0.2966, 0.1511, 0.6766], ["H", "4e", -0.0273, 0.1679, 0.9385], ["H", "4e", 0.0872, 0.6019, 0.3783], ["H", "4e", 0.2172, 0.1734, 0.3361], ["H", "4e", 0.4108, 0.0482, 0.4044], ["N", "4e", 0.1505, 0.251, 0.6967], ["N", "4e", 0.284, 0.1269, 0.4049], ["N", "4e", 0.3472, 0.1056, 0.5861], ["Cl", "4e", 0.4519, 0.0641, 0.788]], "relaxed_in": "r²SCAN+rVV10", "before_relaxation": {"source": "a measured one from the Crystallography Open Database", "space_group": "P2_1/c", "cell": {"a": 3.832, "b": 11.865, "c": 12.761, "beta": 100.89}, "sites": [["C", "4e", 0.0505, 0.1931, 0.1106], ["C", "4e", 0.0823, 0.2262, 0.0117], ["C", "4e", 0.2388, 0.1677, 0.5009], ["C", "4e", 0.2965, 0.1471, 0.6796], ["H", "4e", 0.0039, 0.1806, 0.9527], ["H", "4e", 0.0506, 0.623, 0.3818], ["H", "4e", 0.223, 0.166, 0.3496], ["H", "4e", 0.397, 0.0605, 0.4041], ["N", "4e", 0.1575, 0.2438, 0.7001], ["N", "4e", 0.2888, 0.1274, 0.4083], ["N", "4e", 0.347, 0.1033, 0.589], ["Cl", "4e", 0.4419, 0.0613, 0.791]]}}, "values": {"formation_energy_eV_per_atom": -0.114, "energy_above_hull_meV_per_atom": 247, "cohesive_energy_eV_per_atom": 4.77, "band_gap_eV": 3.75, "gap_is_direct": false, "least_direct_gap_eV": 3.84, "density_g_per_cm3": 1.61, "volume_Å3_per_atom": 11.11, "magnetic_order": "none", "covalent_groups_of_non_metals_per_formula_unit": {"C4H4ClN3": 1}, "dimensions_of_bonding": 0, "is_polar": false, "nearest_neighbours_Å": {"H–N": 1.02, "C–H": 1.08, "C–N": 1.31, "C–Cl": 1.76}, "neighbours": {"C1": "1 H at 1.08 Å, 1 N at 1.36 Å and 1 C at 1.37 Å (N–C–C 123°)", "C2": "1 H at 1.08 Å and 2 C at 1.37 and 1.42 Å (C–C–C 117°)", "C3": "2 N at 1.32 and 1.36 Å and 1 C at 1.42 Å", "C4": "2 N at 1.31 and 1.32 Å (130° apart) and 1 Cl at 1.76 Å", "H1 and H2": "1 C at 1.08 Å", "H3 and H4": "1 N at 1.02 Å, facing 1 N at 1.96 to 1.98 Å (N–H···N 171 to 176°)", "N1 and N3": "2 C at 1.31 to 1.36 Å (113 to 116° apart)", "N2": "2 H at 1.02 Å (120° apart) and 1 C at 1.32 Å", "Cl": "1 C at 1.76 Å"}, "lowest_mixture_of_other_formulas": [{"formula": "NH4Cl", "space_group": "P-43m", "share_of_atoms": 0.5, "formation_energy_eV_per_atom": -0.706, "structure_is_from": "the Materials Project"}, {"formula": "C", "share_of_atoms": 0.333}, {"formula": "N2", "space_group": "P4_2/mnm", "share_of_atoms": 0.167, "formation_energy_eV_per_atom": -0.047, "structure_is_from": "the Materials Project"}], "energy_above_that_mixture_meV_per_atom": 247}, "measured": ["Measured at 294 K: a = 3.832 Å, b = 11.865 Å, c = 12.761 Å and β = 100.89° (Acta Crystallographica E, 2012; COD 2233704). The relaxed volume is 6.4% smaller. In the measured cell, the relaxed fractional coordinates put every atom but H within 0.12 Å of its measured place, and every H within 0.30 Å. A measured place of H is often rough, above all where it was found with X-rays, which hardly see H and put it too near the atom that it is bonded to.", "Measured: volume 11.87 Å³/atom (294 K, diffraction).", "Measured: volume 11.14 Å³/atom (125 K, diffraction)."], "notes_on_the_results": {"notes": ["DFT reaches this structure both by itself and after a learned potential has taken the relaxation's first steps. No distortion of lower symmetry was looked for, except any that an order of spins or orbitals brings, so the crystal may be unstable against one.", "Its volume ends 6% smaller than in the measured structure from which it began. The calculation leaves out thermal and zero-point expansion.", "The strongest bonds, judged by their lengths, form separate C₄H₄N₃Cl groups, and the shortest contact between those is H–N at 1.96 Å. Between atoms other than H it is N–N at 2.97 Å.", "Learned potentials relaxed some other structures of this formula and put them higher, and DFT didn't calculate them, so one may still be lower. Of those with another symmetry than this one, the nearest is in space group Cmce, and is estimated to lie about 25 meV per atom higher.", "The relaxed crystal is itself among the listed phases, and the Materials Project or the COD lists a sample in its space group.", "No moments survive from a start with parallel spins.", "The band gap is indirect, from a point near k = (0.07, 0.06, 0.03) to the zone-boundary point k = (0.5, 0.5, 0). The least direct gap lies at a point near k = (0.05, 0, 0). Here k is in the reciprocal axes of the conventional cell."]}, "run_times": {"relaxation_and_ground_state": ["The learned potential PET-MAD, first guess at the structure, which DFT may not use (48 atoms): 23 s on 4 vCPUs (Intel Xeon).", "r²SCAN+rVV10 single point, 2 runs (48 atoms, spin-polarised): 11 s (20 k-points) and 13 s (16 k-points) on 16 vCPUs (AMD EPYC).", "r²SCAN+rVV10 relaxation, 5 runs (48 atoms): from 8 s (24 k-points, 2 steps) to 36 s (20 k-points, 14 steps) on 16 vCPUs, summing to 98 s.", "r²SCAN+rVV10 single point with band energies, 3 runs (48 atoms, 24 k-points): from 14 s (bands at 10 k-points) to 24 s (bands at 75 k-points) on 16 vCPUs, summing to 54 s.", "Together these used 48 vCPU-minutes."]}}